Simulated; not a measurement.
{"formula": "Zn2AlO2N", "space_group": "Cmc2_1", "property": "Seebeck coefficient against doping and temperature", "of": {"carriers": "electrons"}, "method": {"name": "Boltzmann equation at a constant relaxation time, on HSE06's bands with spin–orbit coupling, as our own script fitted them to its levels and r²SCAN's", "program": "The DFT code and BoltzTraP2 26.3.1", "known_error": "In our only tests with gaps over 1 eV in r²SCAN, on three oxides and TiCoSb, whose gaps reach 2.2 eV, it fell short of all 14 measured coefficients, typically by a third."}, "notes": ["BoltzTraP2 interpolated the bands from 144 k-points that symmetry leaves distinct, and misses further points near the edges by about 3 meV.", "Each mass is that of one parabolic band with as many electrons and the same conductivity or Seebeck coefficient.", "The values without an axis are for grains of all orientations side by side.", "While one sign of carrier conducts, the coefficient depends on how the relaxation time changes with energy, and not on its length. The second set of values has scattering in proportion to the density of states, which in doped crystals missed measurements by more, nearly always falling short, and sometimes had the wrong sign.", "The highest power factor is sought among the dopings of 10¹⁷ to 10²¹ per cm³ that give the coefficient the carriers' own sign, and leave the Fermi level within 0.5 eV of the gap.", "Doping only moves the Fermi level in the static crystal's bands, which is crude at 10²¹ per cm³. Phonon drag and polarons are left out, and whether the crystal can be so doped or so heated isn't calculated.", "The remaining notes are on the crystal's structure and ground state.", "The gap of an oxide of Zn, Cd, In or tetravalent Sn in r²SCAN is often half the real one."], "caution": "Some of these results are doubtful; see the notes after them.", "structure": {"cell": {"a": 9.463, "b": 5.531, "c": 5.169}, "sites": [["Zn", "8b", 0.1594, 0.1751, 0], ["Al", "4a", 0, 0.3406, 0.4963], ["O", "8b", 0.1551, 0.1761, 0.6045], ["N", "4a", 0, 0.3548, 0.1405]], "relaxed_in": "r²SCAN", "starting_structure": "a calculated one from the Alexandria database"}, "values": {"net_doping_per_cm3": [1e+18, 1e+19, 1e+20, 1e+21], "seebeck_coefficient_microvolt_per_K": {"300 K": [-335, -153, -42, null], "600 K": [-425, -233, -81, null], "900 K": [-479, -284, -116, null]}, "seebeck_coefficient_with_scattering_by_density_of_states_microvolt_per_K": {"300 K": [-286, -115, -23, null], "600 K": [-376, -187, -49, null], "900 K": [-428, -234, -75, null]}, "seebeck_coefficient_by_axis_microvolt_per_K": {"a": {"300 K": [-336, -154, -42, null], "600 K": [-426, -234, -82, null], "900 K": [-480, -285, -116, null]}, "b": {"300 K": [-335, -154, -42, null], "600 K": [-426, -234, -81, null], "900 K": [-479, -285, -115, null]}, "c": {"300 K": [-335, -153, -42, null], "600 K": [-425, -232, -81, null], "900 K": [-478, -284, -114, null]}}, "conductivity_over_relaxation_time_1e18_per_ohm_m_s": {"300 K": [0.095, 0.93, 8.5, null], "600 K": [0.091, 0.91, 8.4, null], "900 K": [0.088, 0.88, 8.2, null]}, "conductivity_over_relaxation_time_by_axis_1e18_per_ohm_m_s": {"a": {"300 K": [0.098, 0.96, 8.9, null], "600 K": [0.095, 0.94, 8.8, null], "900 K": [0.092, 0.91, 8.6, null]}, "b": {"300 K": [0.093, 0.91, 8.4, null], "600 K": [0.09, 0.89, 8.2, null], "900 K": [0.087, 0.86, 8.1, null]}, "c": {"300 K": [0.094, 0.92, 8.3, null], "600 K": [0.09, 0.89, 8.2, null], "900 K": [0.087, 0.86, 8.0, null]}}, "fermi_level_above_the_conduction_band_bottom_eV": {"300 K": [-0.03, 0.05, 0.25, null], "600 K": [-0.12, 0.01, 0.24, null], "900 K": [-0.24, -0.05, 0.23, null]}, "conductivity_mass_in_electron_masses": {"300 K": [0.3, 0.3, 0.33, null], "600 K": [0.31, 0.31, 0.34, null], "900 K": [0.32, 0.32, 0.34, null]}, "seebeck_mass_in_electron_masses": {"300 K": [0.29, 0.29, 0.3, null], "600 K": [0.29, 0.3, 0.31, null], "900 K": [0.3, 0.3, 0.31, null]}, "highest_power_factor_over_relaxation_time_1e10_W_per_m_K2_s": {"300 K": 2.2, "600 K": 6.1, "900 K": 11}, "doping_at_that_power_factor_per_cm3": {"300 K": 1e+19, "600 K": 4e+19, "900 K": 7e+19}, "seebeck_coefficient_at_that_power_factor_microvolt_per_K": {"300 K": -130, "600 K": -135, "900 K": -134}, "gap_of_these_bands_eV": 3.31}, "ground_state": {"method": "r²SCAN", "program": "dft", "energy_above_hull_meV_per_atom": 10, "magnetic_order": "none"}, "notes_on_the_results": {"notes": ["The bands are r²SCAN's, corrected by a fit to HSE06's own levels at 48 k-points. Near the edges the fit misses a point that is left out of it by about 3 meV, on average.", "The bands have a gap of 3.31 eV, against a gap of 2.29 eV in r²SCAN with spin–orbit coupling.", "Within 0.3 eV of their bottom, the conduction bands have minima at Γ (one valley).", "A null Seebeck coefficient at one doping is where the Fermi level would lie over 0.5 eV beyond the gap, which wasn't calculated."]}, "run_times": {"this_property": ["r²SCAN+SOC single point with band energies, 6 runs (12 atoms, 72 k-points): from 8 s (bands at 19 k-points) to 18 s (bands at 66 k-points) on 16 vCPUs (AMD EPYC), summing to 70 s.", "Gaussian-process model of a hybrid's correction to the bands, 3 runs: 1 to 2 s each on 4 vCPUs, summing to 4 s.", "HSE06+SOC single point with band energies, 2 runs (12 atoms, 36 k-points, light settings): 96 s (bands at 20 k-points) and 2.0 min (bands at 16 k-points) on 16 vCPUs (AMD EPYC).", "BoltzTraP2, band interpolation and Boltzmann transport (12 atoms, 12 bands, 144 irreducible k-points): 6 s on 4 vCPUs (Intel Xeon).", "BoltzTraP2, band interpolation and search for valleys (12 atoms, 12 bands, 144 irreducible k-points): 3 s on 4 vCPUs (Intel Xeon).", "Together these used 78 vCPU-minutes."]}}